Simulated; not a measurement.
{"formula": "TlLaTiO4", "space_group": "P4/nmm", "property": "electric field gradients and quadrupole couplings", "method": {"name": "r²SCAN+rVV10", "program": "dft", "known_error": "In our tests on 74 crystals, 83 quadrupole couplings of various elements lay typically 10% from the measured ones, and within 25% four times in five, though small ones can be far off."}, "notes": ["The gradients are for atoms at rest. Vzz is the tensor's principal value of largest size. A coupling is the size of eQVzz/h, for the isotope's tabulated quadrupole moment Q (Stone, IAEA, INDC(NDS)-0833, 2021). A site's number counts its element's sites in the structure's order.", "Spin–orbit coupling is left out, which can move the gradients at and beside Tl. In our tests it moved some heavy elements' by next to nothing, and Bi's in Bi₂Se₃ by over half.", "We haven't compared a gradient at Tl with measurement, so the known error doesn't cover it.", "The remaining notes are on the crystal's structure and ground state.", "The gap in r²SCAN+rVV10 is typically 20 to 30% too narrow, by our tests."], "values": {"sites": {"Tl": {"Vzz_1e21_V_per_m2": 11.6, "asymmetry": 0.0}, "La": {"Vzz_1e21_V_per_m2": -14.3, "asymmetry": 0.0, "Vzz_axis": "along c (towards a neighbouring O)", "isotope": "139La", "quadrupole_coupling_size_MHz": 71.1, "highest_NQR_line_MHz": 15.2}, "Ti": {"Vzz_1e21_V_per_m2": 2.55, "asymmetry": 0.0, "isotope": "49Ti", "quadrupole_coupling_size_MHz": 15.2, "highest_NQR_line_MHz": 3.26}, "O1": {"Vzz_1e21_V_per_m2": -1.83, "asymmetry": 0.0, "isotope": "17O", "quadrupole_coupling_size_MHz": 1.14, "highest_NQR_line_MHz": 0.341}, "O2": {"Vzz_1e21_V_per_m2": -2.12, "asymmetry": 0.0, "isotope": "17O", "quadrupole_coupling_size_MHz": 1.32, "highest_NQR_line_MHz": 0.395}, "O3": {"Vzz_1e21_V_per_m2": 2.15, "asymmetry": 0.7, "isotope": "17O", "quadrupole_coupling_size_MHz": 1.33, "highest_NQR_line_MHz": 0.37}}}, "structure": {"origin_choice": 2, "cell": {"a": 3.767, "c": 14.66}, "sites": [["Tl", "2c", 0.25, 0.25, 0.0891], ["La", "2c", 0.25, 0.25, 0.4021], ["Ti", "2c", 0.25, 0.25, 0.7438], ["O", "2c", 0.25, 0.25, 0.564], ["O", "2c", 0.25, 0.25, 0.8638], ["O", "4f", 0.75, 0.25, 0.2876]], "relaxed_in": "r²SCAN+rVV10", "starting_structure": "a calculated one, made by putting other elements into a structure from the Materials Project or the Crystallography Open Database and relaxing it with the learned potential PET-OMat"}, "ground_state": {"method": "r²SCAN+rVV10", "program": "dft", "energy_above_hull_meV_per_atom": 28, "magnetic_order": "none"}, "run_times": {"this_property": ["r²SCAN+rVV10 single point with electric field gradients (14 atoms, 196 k-points): 27 s on 4 vCPUs (Intel Xeon)."]}}